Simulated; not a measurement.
{"material": "amorphous Sc₀.₈Mg₀.₂O₁.₄ on 4H-SiC", "family": "amorphous insulators on GaN and silicon carbide", "design": {"channel": "4H-SiC", "host": "Sc", "guest": "Mg", "share": 0.2, "nitrogen": 0}, "what": "one periodic stack of amorphous Sc₀.₈Mg₀.₂O₁.₄ and 4H-SiC(0001), with two interfaces", "formula": "Mg9Sc36C120H24O75Si120", "method": "Quenched from the melt with the learned potential PET-MAD, and partly relaxed in r²SCAN with the channel's inner planes held. The barriers use this stack's line-up, HSE06 edges for the channel, and dielectric-dependent PBE0 edges for the vibrating glass. The channel is two mirrored halves, whose backs are capped with hydrogen and face each other across a gap.", "check_against_measurements": {"summary": "Barriers for holes were compared with 18 photoemission values from three groups, mostly of simple oxides on GaN. A change of insulator within one group's values was 0.63 eV off, against 1.03 eV for predicting no change, but among the metal oxides alone it was hardly better than predicting no change. Barriers for electrons failed the same check (1.6 eV off, no better than no change), and oxynitrides, the interface's own dipole and the other properties are unchecked.", "properties": {"barrier for holes": {"bar": "missed, with an error in a change of 0.63 eV, where 0.5 was allowed and predicting no change gives 1.03", "least_change_taken_as_resolved": "0.65 eV"}}, "failed": {"barrier for electrons": "an error in a change of 1.63 eV, against a bar of 0.50 and 1.60 for predicting no change"}}, "known_limit": "Against 12 measured cases on GaN and SiC, ten of this method's conduction edges were within about 0.8 eV, as often high as low. MgO's was about 3 eV too low, and that of an oxide of Al and Ti 1.5 eV too high. So a change in the barrier for electrons between insulators was no better than predicting none.", "caveats": ["By our own rule, a cell is partly crystallised if its cations' strongest Bragg peak is over half a perfect crystal's. Glassy ones have 0.15 to 0.4 of it, and some lie between.", "The hybrid's gaps of these glasses can miss those of real films by about 2 eV either way. Silica's is 9.9 eV against a measured 8.9 (Afanas'ev and Stesmans, 2000), and MgO's barriers on GaN are 2.3 eV for holes and 0.1 for electrons, against a measured 1.2 and 2.8 (Supardan and colleagues, 2019)."], "quench_ps": 13.8, "partly_crystallised": false, "strongest_bragg_peak_of_the_cations": 0.372, "barriers_ev": {"electrons": 0.611, "holes": 2.217}, "r2scan_gap_at_one_k_point_ev": 2.413, "largest_force_left_ev_angstrom": 0.035, "structure_from_learned_potential": {"lattice_angstrom": [[9.228, 5.328, 0.0], [-9.228, 5.328, 0.0], [0.0, 0.0, 46.062]], "sites_fractional": [["Si", 0.0059, 0.5039, 0.5962], ["Si", 0.1718, 0.8381, 0.596], ["Si", 0.0033, 0.0045, 0.5945], ["Si", 0.1694, 0.3362, 0.5946], ["Si", 0.341, 0.6734, 0.5957], ["Si", 0.3398, 0.1729, 0.5943], ["Si", 0.5018, 0.5018, 0.5951], ["Si", 0.6704, 0.8368, 0.5949], ["Si", 0.507, 0.0072, 0.5955], ["Si", 0.6707, 0.3385, 0.5945], ["Si", 0.8355, 0.6712, 0.5953], ["Si", 0.8352, 0.1732, 0.5958], ["C", 0.1715, 0.6712, 0.5824], ["C", 0.3373, 0.0031, 0.5818], ["C", 0.1698, 0.1697, 0.5811], ["C", 0.3363, 0.5042, 0.5817], ["C", 0.5049, 0.8386, 0.5815], ["C", 0.5043, 0.3381, 0.5806], ["C", 0.6685, 0.6693, 0.5813], ["C", 0.8365, 0.005, 0.582], ["C", 0.6702, 0.1718, 0.581], ["C", 0.8394, 0.5056, 0.5821], ["C", 0.0039, 0.8369, 0.5819], ["C", 0.0028, 0.3372, 0.5815], ["Si", 0.1674, 0.6674, 0.5408], ["Si", 0.3339, 0.0002, 0.5406], ["Si", 0.1669, 0.167, 0.5402], ["Si", 0.3338, 0.5009, 0.5405], ["Si", 0.5007, 0.8341, 0.5405], ["Si", 0.5007, 0.3341, 0.5401], ["Si", 0.6667, 0.6669, 0.5404], ["Si", 0.8337, 0.001, 0.5406], ["Si", 0.6671, 0.1674, 0.5403], ["Si", 0.8346, 0.501, 0.5407], ["Si", 0.0008, 0.8338, 0.5406], ["Si", 0.0001, 0.334, 0.5405], ["C", 0.1667, 0.5, 0.5267], ["C", 0.3333, 0.8333, 0.5267], ["C", 0.1667, 1.0, 0.5267], ["C", 0.3333, 0.3333, 0.5267], ["C", 0.5, 0.6667, 0.5267], ["C", 0.5, 0.1667, 0.5267], ["C", 0.6667, 0.5, 0.5267], ["C", 0.8333, 0.8333, 0.5267], ["C", 0.6667, 1.0, 0.5267], ["C", 0.8333, 0.3333, 0.5267], ["C", 0.0, 0.6667, 0.5267], ["C", 0.0, 0.1667, 0.5267], ["Si", 0.1667, 0.5, 0.4856], ["Si", 0.3333, 0.8333, 0.4856], ["Si", 0.1667, 1.0, 0.4856], ["Si", 0.3333, 0.3333, 0.4856], ["Si", 0.5, 0.6667, 0.4856], ["Si", 0.5, 0.1667, 0.4856], ["Si", 0.6667, 0.5, 0.4856], ["Si", 0.8333, 0.8333, 0.4856], ["Si", 0.6667, 1.0, 0.4856], ["Si", 0.8333, 0.3333, 0.4856], ["Si", 0.0, 0.6667, 0.4856], ["Si", 0.0, 0.1667, 0.4856], ["C", 0.1667, 0.6667, 0.4719], ["C", 0.3333, 0.0, 0.4719], ["C", 0.1667, 0.1667, 0.4719], ["C", 0.3333, 0.5, 0.4719], ["C", 0.5, 0.8333, 0.4719], ["C", 0.5, 0.3333, 0.4719], ["C", 0.6667, 0.6667, 0.4719], ["C", 0.8333, 0.0, 0.4719], ["C", 0.6667, 0.1667, 0.4719], ["C", 0.8333, 0.5, 0.4719], ["C", 0.0, 0.8333, 0.4719], ["C", 0.0, 0.3333, 0.4719], ["Si", 0.1667, 0.6667, 0.4309], ["Si", 0.3333, 0.0, 0.4309], ["Si", 0.1667, 0.1667, 0.4309], ["Si", 0.3333, 0.5, 0.4309], ["Si", 0.5, 0.8333, 0.4309], ["Si", 0.5, 0.3333, 0.4309], ["Si", 0.6667, 0.6667, 0.4309], ["Si", 0.8333, 0.0, 0.4309], ["Si", 0.6667, 0.1667, 0.4309], ["Si", 0.8333, 0.5, 0.4309], ["Si", 0.0, 0.8333, 0.4309], ["Si", 0.0, 0.3333, 0.4309], ["C", 1.0, 0.5, 0.4174], ["C", 0.1667, 0.8333, 0.4174], ["C", 0.0, 0.0, 0.4174], ["C", 0.1667, 0.3333, 0.4174], ["C", 0.3333, 0.6667, 0.4174], ["C", 0.3333, 0.1667, 0.4174], ["C", 0.5, 0.5, 0.4174], ["C", 0.6667, 0.8333, 0.4174], ["C", 0.5, 1.0, 0.4174], ["C", 0.6667, 0.3333, 0.4174], ["C", 0.8333, 0.6667, 0.4174], ["C", 0.8333, 0.1667, 0.4174], ["Si", 1.0, 0.5, 0.3763], ["Si", 0.1667, 0.8333, 0.3763], ["Si", 0.0, 0.0, 0.3763], ["Si", 0.1667, 0.3333, 0.3763], ["Si", 0.3333, 0.6667, 0.3763], ["Si", 0.3333, 0.1667, 0.3763], ["Si", 0.5, 0.5, 0.3763], ["Si", 0.6667, 0.8333, 0.3763], ["Si", 0.5, 1.0, 0.3763], ["Si", 0.6667, 0.3333, 0.3763], ["Si", 0.8333, 0.6667, 0.3763], ["Si", 0.8333, 0.1667, 0.3763], ["C", 0.1667, 0.6667, 0.3626], ["C", 0.3333, 0.0, 0.3626], ["C", 0.1667, 0.1667, 0.3626], ["C", 0.3333, 0.5, 0.3626], ["C", 0.5, 0.8333, 0.3626], ["C", 0.5, 0.3333, 0.3626], ["C", 0.6667, 0.6667, 0.3626], ["C", 0.8333, 0.0, 0.3626], ["C", 0.6667, 0.1667, 0.3626], ["C", 0.8333, 0.5, 0.3626], ["C", 0.0, 0.8333, 0.3626], ["C", 0.0, 0.3333, 0.3626], ["H", 0.1667, 0.6667, 0.3394], ["H", 0.3333, 0.0, 0.3394], ["H", 0.1667, 0.1667, 0.3394], ["H", 0.3333, 0.5, 0.3394], ["H", 0.5, 0.8333, 0.3394], ["H", 0.5, 0.3333, 0.3394], ["H", 0.6667, 0.6667, 0.3394], ["H", 0.8333, 0.0, 0.3394], ["H", 0.6667, 0.1667, 0.3394], ["H", 0.8333, 0.5, 0.3394], ["H", 0.0, 0.8333, 0.3394], ["H", 0.0, 0.3333, 0.3394], ["Si", 0.9956, 0.5008, 0.9996], ["Si", 0.1626, 0.8334, 0.9997], ["Si", 0.9965, 0.0017, 0.0005], ["Si", 0.1653, 0.334, 0.0003], ["Si", 0.3305, 0.6666, 1.0], ["Si", 0.3314, 0.1715, 0.0005], ["Si", 0.5001, 0.5016, 0.9997], ["Si", 0.6633, 0.8336, 0.0021], ["Si", 0.4988, 0.0035, 0.0007], ["Si", 0.6653, 0.3379, 0.0009], ["Si", 0.8294, 0.6693, 0.9994], ["Si", 0.834, 0.1698, 0.9985], ["C", 0.1639, 0.667, 0.0131], ["C", 0.3307, 0.0019, 0.0131], ["C", 0.1638, 0.1671, 0.0141], ["C", 0.3326, 0.5015, 0.0132], ["C", 0.496, 0.8346, 0.0139], ["C", 0.4982, 0.3351, 0.0143], ["C", 0.6645, 0.6675, 0.0143], ["C", 0.8308, 0.0029, 0.0138], ["C", 0.6672, 0.1691, 0.0129], ["C", 0.8326, 0.5043, 0.0139], ["C", 0.9976, 0.8347, 0.0131], ["C", 0.9984, 0.3351, 0.0132], ["Si", 0.166, 0.6665, 0.0544], ["Si", 0.3327, 0.0003, 0.0545], ["Si", 0.1662, 0.1667, 0.0549], ["Si", 0.3333, 0.5003, 0.0545], ["Si", 0.499, 0.8334, 0.0549], ["Si", 0.4997, 0.3337, 0.0549], ["Si", 0.6664, 0.6663, 0.0549], ["Si", 0.8332, 0.0011, 0.0548], ["Si", 0.6672, 0.1671, 0.0544], ["Si", 0.8334, 0.5011, 0.0546], ["Si", 0.9995, 0.8334, 0.0544], ["Si", 0.9995, 0.3335, 0.0544], ["C", 0.1667, 0.5, 0.0682], ["C", 0.3333, 0.8333, 0.0682], ["C", 0.1667, 1.0, 0.0682], ["C", 0.3333, 0.3333, 0.0682], ["C", 0.5, 0.6667, 0.0682], ["C", 0.5, 0.1667, 0.0682], ["C", 0.6667, 0.5, 0.0682], ["C", 0.8333, 0.8333, 0.0682], ["C", 0.6667, 1.0, 0.0682], ["C", 0.8333, 0.3333, 0.0682], ["C", 0.0, 0.6667, 0.0682], ["C", 0.0, 0.1667, 0.0682], ["Si", 0.1667, 0.5, 0.1093], ["Si", 0.3333, 0.8333, 0.1093], ["Si", 0.1667, 1.0, 0.1093], ["Si", 0.3333, 0.3333, 0.1093], ["Si", 0.5, 0.6667, 0.1093], ["Si", 0.5, 0.1667, 0.1093], ["Si", 0.6667, 0.5, 0.1093], ["Si", 0.8333, 0.8333, 0.1093], ["Si", 0.6667, 1.0, 0.1093], ["Si", 0.8333, 0.3333, 0.1093], ["Si", 0.0, 0.6667, 0.1093], ["Si", 0.0, 0.1667, 0.1093], ["C", 0.1667, 0.6667, 0.123], ["C", 0.3333, 0.0, 0.123], ["C", 0.1667, 0.1667, 0.123], ["C", 0.3333, 0.5, 0.123], ["C", 0.5, 0.8333, 0.123], ["C", 0.5, 0.3333, 0.123], ["C", 0.6667, 0.6667, 0.123], ["C", 0.8333, 0.0, 0.123], ["C", 0.6667, 0.1667, 0.123], ["C", 0.8333, 0.5, 0.123], ["C", 0.0, 0.8333, 0.123], ["C", 0.0, 0.3333, 0.123], ["Si", 0.1667, 0.6667, 0.164], ["Si", 0.3333, 0.0, 0.164], ["Si", 0.1667, 0.1667, 0.164], ["Si", 0.3333, 0.5, 0.164], ["Si", 0.5, 0.8333, 0.164], ["Si", 0.5, 0.3333, 0.164], ["Si", 0.6667, 0.6667, 0.164], ["Si", 0.8333, 0.0, 0.164], ["Si", 0.6667, 0.1667, 0.164], ["Si", 0.8333, 0.5, 0.164], ["Si", 0.0, 0.8333, 0.164], ["Si", 0.0, 0.3333, 0.164], ["C", 1.0, 0.5, 0.1775], ["C", 0.1667, 0.8333, 0.1775], ["C", 0.0, 0.0, 0.1775], ["C", 0.1667, 0.3333, 0.1775], ["C", 0.3333, 0.6667, 0.1775], ["C", 0.3333, 0.1667, 0.1775], ["C", 0.5, 0.5, 0.1775], ["C", 0.6667, 0.8333, 0.1775], ["C", 0.5, 1.0, 0.1775], ["C", 0.6667, 0.3333, 0.1775], ["C", 0.8333, 0.6667, 0.1775], ["C", 0.8333, 0.1667, 0.1775], ["Si", 1.0, 0.5, 0.2186], ["Si", 0.1667, 0.8333, 0.2186], ["Si", 0.0, 0.0, 0.2186], ["Si", 0.1667, 0.3333, 0.2186], ["Si", 0.3333, 0.6667, 0.2186], ["Si", 0.3333, 0.1667, 0.2186], ["Si", 0.5, 0.5, 0.2186], ["Si", 0.6667, 0.8333, 0.2186], ["Si", 0.5, 1.0, 0.2186], ["Si", 0.6667, 0.3333, 0.2186], ["Si", 0.8333, 0.6667, 0.2186], ["Si", 0.8333, 0.1667, 0.2186], ["C", 0.1667, 0.6667, 0.2323], ["C", 0.3333, 0.0, 0.2323], ["C", 0.1667, 0.1667, 0.2323], ["C", 0.3333, 0.5, 0.2323], ["C", 0.5, 0.8333, 0.2323], ["C", 0.5, 0.3333, 0.2323], ["C", 0.6667, 0.6667, 0.2323], ["C", 0.8333, 0.0, 0.2323], ["C", 0.6667, 0.1667, 0.2323], ["C", 0.8333, 0.5, 0.2323], ["C", 0.0, 0.8333, 0.2323], ["C", 0.0, 0.3333, 0.2323], ["H", 0.1667, 0.6667, 0.2556], ["H", 0.3333, 0.0, 0.2556], ["H", 0.1667, 0.1667, 0.2556], ["H", 0.3333, 0.5, 0.2556], ["H", 0.5, 0.8333, 0.2556], ["H", 0.5, 0.3333, 0.2556], ["H", 0.6667, 0.6667, 0.2556], ["H", 0.8333, 0.0, 0.2556], ["H", 0.6667, 0.1667, 0.2556], ["H", 0.8333, 0.5, 0.2556], ["H", 0.0, 0.8333, 0.2556], ["H", 0.0, 0.3333, 0.2556], ["O", 0.5065, 0.4979, 0.6875], ["O", 0.8551, 0.1579, 0.8707], ["O", 0.164, 0.8318, 0.9638], ["O", 0.3078, 0.0338, 0.7305], ["O", 0.0099, 0.7649, 0.7498], ["O", 0.5736, 0.8812, 0.8129], ["O", 0.8035, 0.8824, 0.7714], ["O", 0.8474, 0.1824, 0.9621], ["O", 0.9569, 0.9956, 0.9093], ["Sc", 0.7466, 0.8468, 0.8158], ["Mg", 0.8168, 0.3322, 0.9421], ["O", 0.0037, 0.9976, 0.6309], ["Sc", 0.5708, 0.5871, 0.8782], ["O", 0.3251, 0.8404, 0.9174], ["O", 0.6846, 0.5848, 0.7384], ["Mg", 0.338, 0.3489, 0.94], ["O", 0.3299, 0.176, 0.9648], ["Sc", 0.2142, 0.896, 0.764], ["Sc", 0.5353, 0.8749, 0.6581], ["O", 0.4944, 0.0033, 0.9644], ["O", 0.5241, 0.017, 0.6309], ["O", 0.1807, 0.0615, 0.7808], ["Mg", 0.8901, 0.8275, 0.88], ["Sc", 0.176, 0.1146, 0.717], ["Sc", 0.9595, 0.2165, 0.8349], ["O", 0.8801, 0.2439, 0.6882], ["O", 0.052, 0.9238, 0.6887], ["O", 0.5878, 0.0469, 0.6866], ["O", 0.7519, 0.6781, 0.9079], ["Sc", 0.8063, 0.8394, 0.9378], ["O", 0.3475, 0.1212, 0.8452], ["Sc", 0.4123, 0.197, 0.7644], ["O", 0.4907, 0.4214, 0.9086], ["Sc", 0.6823, 0.1732, 0.7743], ["Sc", 0.6649, 0.4993, 0.6569], ["O", 0.1547, 0.4595, 0.7463], ["O", 0.1673, 0.3239, 0.965], ["O", 0.0829, 0.6404, 0.6953], ["Sc", 0.4798, 0.8164, 0.7692], ["O", 0.8249, 0.6765, 0.6309], ["O", 0.1148, 0.5159, 0.906], ["O", 0.1684, 0.3345, 0.63], ["Sc", 0.2555, 0.6271, 0.7167], ["O", 0.3082, 0.7916, 0.7459], ["O", 0.7881, 0.6783, 0.6848], ["Sc", 0.625, 0.4238, 0.8155], ["O", 0.672, 0.3633, 0.6854], ["O", 0.6437, 0.2443, 0.8132], ["O", 0.5032, 0.4944, 0.9644], ["Sc", 0.1819, 0.0312, 0.6527], ["O", 0.4978, 0.4933, 0.6307], ["Mg", 0.3802, 0.6984, 0.8318], ["O", 0.7151, 0.8063, 0.8592], ["O", 0.3307, 0.6707, 0.9637], ["Sc", 0.4726, 0.0391, 0.8272], ["O", 0.4553, 0.6531, 0.739], ["Sc", 0.0121, 0.1699, 0.9379], ["Sc", 0.6145, 0.6777, 0.7096], ["Sc", 0.8175, 0.7078, 0.7675], ["O", 0.4266, 0.0164, 0.7836], ["O", 0.2367, 0.2044, 0.6797], ["O", 0.5941, 0.4372, 0.8563], ["O", 0.6524, 0.8862, 0.9135], ["Sc", 0.6652, 0.495, 0.9356], ["O", 0.99, 0.4996, 0.9637], ["Sc", 0.2899, 0.9177, 0.8767], ["O", 0.0852, 0.4389, 0.8359], ["O", 0.0229, 0.5072, 0.6322], ["O", 0.6551, 0.8316, 0.9667], ["O", 0.1543, 0.2371, 0.8529], ["Sc", 0.9803, 0.0972, 0.7749], ["O", 0.3404, 0.1766, 0.6294], ["Sc", 0.6987, 0.2201, 0.6623], ["O", 0.6755, 0.839, 0.6308], ["Sc", 0.836, 0.8466, 0.6577], ["O", 0.1908, 0.4594, 0.6836], ["O", 0.8164, 0.6753, 0.9639], ["O", 0.7413, 0.6427, 0.8072], ["Sc", 0.184, 0.6757, 0.6559], ["O", 0.3581, 0.3103, 0.7372], ["Mg", 0.4391, 0.9585, 0.716], ["O", 0.3531, 0.6891, 0.6315], ["Mg", 0.7554, 0.0554, 0.7091], ["O", 0.9371, 0.0304, 0.8185], ["Mg", 0.0454, 0.3229, 0.7141], ["O", 0.1632, 0.3002, 0.7913], ["O", 0.622, 0.0007, 0.7454], ["Sc", 0.1587, 0.6449, 0.9375], ["O", 0.3307, 0.6091, 0.793], ["Sc", 0.3247, 0.0087, 0.943], ["O", 0.6741, 0.347, 0.6297], ["O", 0.7015, 0.8716, 0.6877], ["Mg", 0.5794, 0.3913, 0.7187], ["Sc", 0.3252, 0.4013, 0.6617], ["O", 0.3642, 0.7823, 0.6858], ["O", 0.3177, 0.8357, 0.841], ["Sc", 0.538, 0.2644, 0.8846], ["Sc", 0.1852, 0.4337, 0.8761], ["O", 0.5387, 0.0609, 0.8716], ["Sc", 0.1578, 0.1083, 0.8853], ["O", 0.8366, 0.1888, 0.6311], ["O", 0.4316, 0.3491, 0.7959], ["O", 0.6165, 0.2871, 0.752], ["Sc", 0.3455, 0.4578, 0.7638], ["O", 0.7046, 0.3536, 0.911], ["O", 0.3358, 0.1068, 0.905], ["O", 0.0932, 0.8962, 0.875], ["O", 0.1746, 0.8413, 0.6327], ["O", 0.9812, 0.0018, 0.9649], ["Sc", 0.4997, 0.8431, 0.941], ["Sc", 0.1038, 0.4471, 0.792], ["Sc", 0.9693, 0.7265, 0.7064], ["O", 0.8933, 0.2371, 0.7874], ["O", 0.6739, 0.3502, 0.9659], ["O", 0.178, 0.279, 0.91], ["Sc", 0.2442, 0.1938, 0.818], ["Mg", 0.0113, 0.3317, 0.6532], ["O", 0.3888, 0.5853, 0.8654], ["Sc", 0.6783, 0.9813, 0.8755], ["O", 0.0066, 0.1351, 0.7313]]}, "structure_after_r2scan": {"lattice_angstrom": [[9.228, 5.328, 0.0], [-9.228, 5.328, 0.0], [0.0, 0.0, 46.062]], "sites_fractional": [["Si", 0.0042, 0.4998, 0.5958], ["Si", 0.1699, 0.8339, 0.5954], ["Si", 0.0014, 0.0001, 0.5945], ["Si", 0.1679, 0.3327, 0.5943], ["Si", 0.3391, 0.6699, 0.5951], ["Si", 0.337, 0.1696, 0.5948], ["Si", 0.5005, 0.4983, 0.5949], ["Si", 0.6689, 0.8331, 0.5943], ["Si", 0.5062, 0.0034, 0.5955], ["Si", 0.6689, 0.3331, 0.5939], ["Si", 0.833, 0.6661, 0.5945], ["Si", 0.8346, 0.1698, 0.5952], ["C", 0.1698, 0.6678, 0.582], ["C", 0.3364, 0.0008, 0.5823], ["C", 0.168, 0.1661, 0.5811], ["C", 0.3351, 0.5011, 0.5817], ["C", 0.5035, 0.8354, 0.5813], ["C", 0.5022, 0.334, 0.5808], ["C", 0.6667, 0.6658, 0.581], ["C", 0.8355, 0.0017, 0.5818], ["C", 0.6689, 0.1677, 0.5807], ["C", 0.8376, 0.5012, 0.5818], ["C", 0.0023, 0.8333, 0.5817], ["C", 0.0021, 0.3342, 0.5812], ["Si", 0.167, 0.6668, 0.5406], ["Si", 0.334, 0.0001, 0.5408], ["Si", 0.1666, 0.1663, 0.5403], ["Si", 0.3337, 0.5004, 0.5405], ["Si", 0.5005, 0.8337, 0.5404], ["Si", 0.5001, 0.3333, 0.5402], ["Si", 0.6662, 0.6661, 0.5402], ["Si", 0.8338, 0.0006, 0.5405], ["Si", 0.6669, 0.1666, 0.5402], ["Si", 0.8344, 0.5002, 0.5405], ["Si", 0.0005, 0.8332, 0.5405], ["Si", 0.0, 0.3335, 0.5404], ["C", 0.1667, 0.5, 0.5267], ["C", 0.3333, 0.8333, 0.5267], ["C", 0.1667, 1.0, 0.5267], ["C", 0.3333, 0.3333, 0.5267], ["C", 0.5, 0.6667, 0.5267], ["C", 0.5, 0.1667, 0.5267], ["C", 0.6667, 0.5, 0.5267], ["C", 0.8333, 0.8333, 0.5267], ["C", 0.6667, 1.0, 0.5267], ["C", 0.8333, 0.3333, 0.5267], ["C", 0.0, 0.6667, 0.5267], ["C", 0.0, 0.1667, 0.5267], ["Si", 0.1667, 0.5, 0.4856], ["Si", 0.3333, 0.8333, 0.4856], ["Si", 0.1667, 1.0, 0.4856], ["Si", 0.3333, 0.3333, 0.4856], ["Si", 0.5, 0.6667, 0.4856], ["Si", 0.5, 0.1667, 0.4856], ["Si", 0.6667, 0.5, 0.4856], ["Si", 0.8333, 0.8333, 0.4856], ["Si", 0.6667, 1.0, 0.4856], ["Si", 0.8333, 0.3333, 0.4856], ["Si", 0.0, 0.6667, 0.4856], ["Si", 0.0, 0.1667, 0.4856], ["C", 0.1667, 0.6667, 0.4719], ["C", 0.3333, 0.0, 0.4719], ["C", 0.1667, 0.1667, 0.4719], ["C", 0.3333, 0.5, 0.4719], ["C", 0.5, 0.8333, 0.4719], ["C", 0.5, 0.3333, 0.4719], ["C", 0.6667, 0.6667, 0.4719], ["C", 0.8333, 0.0, 0.4719], ["C", 0.6667, 0.1667, 0.4719], ["C", 0.8333, 0.5, 0.4719], ["C", 0.0, 0.8333, 0.4719], ["C", 0.0, 0.3333, 0.4719], ["Si", 0.1667, 0.6667, 0.4309], ["Si", 0.3333, 0.0, 0.4309], ["Si", 0.1667, 0.1667, 0.4309], ["Si", 0.3333, 0.5, 0.4309], ["Si", 0.5, 0.8333, 0.4309], ["Si", 0.5, 0.3333, 0.4309], ["Si", 0.6667, 0.6667, 0.4309], ["Si", 0.8333, 0.0, 0.4309], ["Si", 0.6667, 0.1667, 0.4309], ["Si", 0.8333, 0.5, 0.4309], ["Si", 0.0, 0.8333, 0.4309], ["Si", 0.0, 0.3333, 0.4309], ["C", 1.0, 0.5, 0.4174], ["C", 0.1667, 0.8333, 0.4174], ["C", 0.0, 0.0, 0.4174], ["C", 0.1667, 0.3333, 0.4174], ["C", 0.3333, 0.6667, 0.4174], ["C", 0.3333, 0.1667, 0.4174], ["C", 0.5, 0.5, 0.4174], ["C", 0.6667, 0.8333, 0.4174], ["C", 0.5, 1.0, 0.4174], ["C", 0.6667, 0.3333, 0.4174], ["C", 0.8333, 0.6667, 0.4174], ["C", 0.8333, 0.1667, 0.4174], ["Si", 1.0, 0.5, 0.3763], ["Si", 0.1667, 0.8333, 0.3763], ["Si", 0.0, 0.0, 0.3763], ["Si", 0.1667, 0.3333, 0.3763], ["Si", 0.3333, 0.6667, 0.3763], ["Si", 0.3333, 0.1667, 0.3763], ["Si", 0.5, 0.5, 0.3763], ["Si", 0.6667, 0.8333, 0.3763], ["Si", 0.5, 1.0, 0.3763], ["Si", 0.6667, 0.3333, 0.3763], ["Si", 0.8333, 0.6667, 0.3763], ["Si", 0.8333, 0.1667, 0.3763], ["C", 0.1667, 0.6667, 0.3626], ["C", 0.3333, 0.0, 0.3626], ["C", 0.1667, 0.1667, 0.3626], ["C", 0.3333, 0.5, 0.3626], ["C", 0.5, 0.8333, 0.3626], ["C", 0.5, 0.3333, 0.3626], ["C", 0.6667, 0.6667, 0.3626], ["C", 0.8333, 0.0, 0.3626], ["C", 0.6667, 0.1667, 0.3626], ["C", 0.8333, 0.5, 0.3626], ["C", 0.0, 0.8333, 0.3626], ["C", 0.0, 0.3333, 0.3626], ["H", 0.1667, 0.6667, 0.3394], ["H", 0.3333, 0.0, 0.3394], ["H", 0.1667, 0.1667, 0.3394], ["H", 0.3333, 0.5, 0.3394], ["H", 0.5, 0.8333, 0.3394], ["H", 0.5, 0.3333, 0.3394], ["H", 0.6667, 0.6667, 0.3394], ["H", 0.8333, 0.0, 0.3394], ["H", 0.6667, 0.1667, 0.3394], ["H", 0.8333, 0.5, 0.3394], ["H", 0.0, 0.8333, 0.3394], ["H", 0.0, 0.3333, 0.3394], ["Si", 0.995, 0.498, 0.9997], ["Si", 0.1614, 0.8292, 0.9996], ["Si", 0.9956, 0.9977, 0.0006], ["Si", 0.1644, 0.3307, 0.0001], ["Si", 0.3296, 0.6628, 0.0], ["Si", 0.3304, 0.1676, 0.0002], ["Si", 0.499, 0.4984, 0.9996], ["Si", 0.6631, 0.8313, 0.0019], ["Si", 0.4985, 0.0007, 0.0004], ["Si", 0.6643, 0.3342, 0.0011], ["Si", 0.8284, 0.6658, 0.9996], ["Si", 0.8336, 0.1662, 0.9987], ["C", 0.1635, 0.6641, 0.0131], ["C", 0.3301, 0.9987, 0.0129], ["C", 0.1632, 0.1643, 0.0139], ["C", 0.3317, 0.4983, 0.0132], ["C", 0.4956, 0.832, 0.0136], ["C", 0.4971, 0.332, 0.0141], ["C", 0.6635, 0.665, 0.0142], ["C", 0.8305, 0.9999, 0.0138], ["C", 0.6665, 0.166, 0.0129], ["C", 0.8317, 0.5012, 0.0139], ["C", 0.997, 0.8314, 0.0132], ["C", 0.998, 0.3325, 0.0131], ["Si", 0.1659, 0.6659, 0.0544], ["Si", 0.3326, 0.9998, 0.0544], ["Si", 0.1661, 0.1661, 0.0547], ["Si", 0.3331, 0.4996, 0.0544], ["Si", 0.4988, 0.8329, 0.0548], ["Si", 0.4993, 0.3332, 0.0547], ["Si", 0.666, 0.6658, 0.0548], ["Si", 0.8331, 0.0006, 0.0547], ["Si", 0.667, 0.1664, 0.0544], ["Si", 0.8333, 0.5007, 0.0546], ["Si", 0.9994, 0.8328, 0.0544], ["Si", 0.9994, 0.333, 0.0544], ["C", 0.1667, 0.5, 0.0682], ["C", 0.3333, 0.8333, 0.0682], ["C", 0.1667, 1.0, 0.0682], ["C", 0.3333, 0.3333, 0.0682], ["C", 0.5, 0.6667, 0.0682], ["C", 0.5, 0.1667, 0.0682], ["C", 0.6667, 0.5, 0.0682], ["C", 0.8333, 0.8333, 0.0682], ["C", 0.6667, 1.0, 0.0682], ["C", 0.8333, 0.3333, 0.0682], ["C", 0.0, 0.6667, 0.0682], ["C", 0.0, 0.1667, 0.0682], ["Si", 0.1667, 0.5, 0.1093], ["Si", 0.3333, 0.8333, 0.1093], ["Si", 0.1667, 1.0, 0.1093], ["Si", 0.3333, 0.3333, 0.1093], ["Si", 0.5, 0.6667, 0.1093], ["Si", 0.5, 0.1667, 0.1093], ["Si", 0.6667, 0.5, 0.1093], ["Si", 0.8333, 0.8333, 0.1093], ["Si", 0.6667, 1.0, 0.1093], ["Si", 0.8333, 0.3333, 0.1093], ["Si", 0.0, 0.6667, 0.1093], ["Si", 0.0, 0.1667, 0.1093], ["C", 0.1667, 0.6667, 0.123], ["C", 0.3333, 0.0, 0.123], ["C", 0.1667, 0.1667, 0.123], ["C", 0.3333, 0.5, 0.123], ["C", 0.5, 0.8333, 0.123], ["C", 0.5, 0.3333, 0.123], ["C", 0.6667, 0.6667, 0.123], ["C", 0.8333, 0.0, 0.123], ["C", 0.6667, 0.1667, 0.123], ["C", 0.8333, 0.5, 0.123], ["C", 0.0, 0.8333, 0.123], ["C", 0.0, 0.3333, 0.123], ["Si", 0.1667, 0.6667, 0.164], ["Si", 0.3333, 0.0, 0.164], ["Si", 0.1667, 0.1667, 0.164], ["Si", 0.3333, 0.5, 0.164], ["Si", 0.5, 0.8333, 0.164], ["Si", 0.5, 0.3333, 0.164], ["Si", 0.6667, 0.6667, 0.164], ["Si", 0.8333, 0.0, 0.164], ["Si", 0.6667, 0.1667, 0.164], ["Si", 0.8333, 0.5, 0.164], ["Si", 0.0, 0.8333, 0.164], ["Si", 0.0, 0.3333, 0.164], ["C", 1.0, 0.5, 0.1775], ["C", 0.1667, 0.8333, 0.1775], ["C", 0.0, 0.0, 0.1775], ["C", 0.1667, 0.3333, 0.1775], ["C", 0.3333, 0.6667, 0.1775], ["C", 0.3333, 0.1667, 0.1775], ["C", 0.5, 0.5, 0.1775], ["C", 0.6667, 0.8333, 0.1775], ["C", 0.5, 1.0, 0.1775], ["C", 0.6667, 0.3333, 0.1775], ["C", 0.8333, 0.6667, 0.1775], ["C", 0.8333, 0.1667, 0.1775], ["Si", 1.0, 0.5, 0.2186], ["Si", 0.1667, 0.8333, 0.2186], ["Si", 0.0, 0.0, 0.2186], ["Si", 0.1667, 0.3333, 0.2186], ["Si", 0.3333, 0.6667, 0.2186], ["Si", 0.3333, 0.1667, 0.2186], ["Si", 0.5, 0.5, 0.2186], ["Si", 0.6667, 0.8333, 0.2186], ["Si", 0.5, 1.0, 0.2186], ["Si", 0.6667, 0.3333, 0.2186], ["Si", 0.8333, 0.6667, 0.2186], ["Si", 0.8333, 0.1667, 0.2186], ["C", 0.1667, 0.6667, 0.2323], ["C", 0.3333, 0.0, 0.2323], ["C", 0.1667, 0.1667, 0.2323], ["C", 0.3333, 0.5, 0.2323], ["C", 0.5, 0.8333, 0.2323], ["C", 0.5, 0.3333, 0.2323], ["C", 0.6667, 0.6667, 0.2323], ["C", 0.8333, 0.0, 0.2323], ["C", 0.6667, 0.1667, 0.2323], ["C", 0.8333, 0.5, 0.2323], ["C", 0.0, 0.8333, 0.2323], ["C", 0.0, 0.3333, 0.2323], ["H", 0.1667, 0.6667, 0.2556], ["H", 0.3333, 0.0, 0.2556], ["H", 0.1667, 0.1667, 0.2556], ["H", 0.3333, 0.5, 0.2556], ["H", 0.5, 0.8333, 0.2556], ["H", 0.5, 0.3333, 0.2556], ["H", 0.6667, 0.6667, 0.2556], ["H", 0.8333, 0.0, 0.2556], ["H", 0.6667, 0.1667, 0.2556], ["H", 0.8333, 0.5, 0.2556], ["H", 0.0, 0.8333, 0.2556], ["H", 0.0, 0.3333, 0.2556], ["O", 0.5023, 0.4715, 0.6873], ["O", 0.8323, 0.1155, 0.8673], ["O", 0.1624, 0.824, 0.9637], ["O", 0.308, 0.0071, 0.7301], ["O", 0.0109, 0.7323, 0.7505], ["O", 0.5703, 0.8433, 0.8117], ["O", 0.7981, 0.8508, 0.7708], ["O", 0.8467, 0.1752, 0.9622], ["O", 0.9505, 0.9819, 0.9094], ["Sc", 0.746, 0.8164, 0.8154], ["Mg", 0.8178, 0.3267, 0.9432], ["O", 0.0003, 0.988, 0.631], ["Sc", 0.5655, 0.5649, 0.8785], ["O", 0.3218, 0.8281, 0.9175], ["O", 0.7102, 0.5695, 0.7344], ["Mg", 0.335, 0.34, 0.9404], ["O", 0.3273, 0.168, 0.9643], ["Sc", 0.2149, 0.8687, 0.7634], ["Sc", 0.5285, 0.8584, 0.6575], ["O", 0.4932, 0.9977, 0.964], ["O", 0.5237, 0.0093, 0.6309], ["O", 0.1729, 0.0339, 0.778], ["Mg", 0.8839, 0.8099, 0.8807], ["Sc", 0.1688, 0.0807, 0.7175], ["Sc", 0.9497, 0.186, 0.8336], ["O", 0.8788, 0.2215, 0.6876], ["O", 0.0519, 0.8957, 0.6894], ["O", 0.5835, 0.0286, 0.6863], ["O", 0.7462, 0.6627, 0.9084], ["Sc", 0.8029, 0.8278, 0.9382], ["O", 0.3281, 0.0856, 0.8428], ["Sc", 0.4068, 0.1718, 0.7641], ["O", 0.4879, 0.4031, 0.9093], ["Sc", 0.6709, 0.1418, 0.7741], ["Sc", 0.6619, 0.4835, 0.656], ["O", 0.1487, 0.4294, 0.7453], ["O", 0.165, 0.3188, 0.9648], ["O", 0.0743, 0.6167, 0.6947], ["Sc", 0.4799, 0.7815, 0.7684], ["O", 0.8204, 0.666, 0.6299], ["O", 0.1153, 0.5009, 0.9061], ["O", 0.1665, 0.3289, 0.6296], ["Sc", 0.2401, 0.5995, 0.7152], ["O", 0.3093, 0.7636, 0.7459], ["O", 0.7832, 0.6629, 0.6827], ["Sc", 0.6121, 0.3937, 0.8158], ["O", 0.676, 0.3491, 0.6845], ["O", 0.6361, 0.2191, 0.813], ["O", 0.5009, 0.4901, 0.9642], ["Sc", 0.1748, 0.0144, 0.6531], ["O", 0.4966, 0.4872, 0.6306], ["Mg", 0.3761, 0.6718, 0.8309], ["O", 0.7084, 0.7771, 0.8586], ["O", 0.3289, 0.6636, 0.9637], ["Sc", 0.4617, 0.0201, 0.8275], ["O", 0.4608, 0.6215, 0.7404], ["Sc", 0.0107, 0.1606, 0.9387], ["Sc", 0.6137, 0.6538, 0.7087], ["Sc", 0.8186, 0.6795, 0.7674], ["O", 0.4235, 0.994, 0.7836], ["O", 0.2198, 0.1808, 0.6811], ["O", 0.5847, 0.4112, 0.8567], ["O", 0.6377, 0.8587, 0.912], ["Sc", 0.6624, 0.4854, 0.9368], ["O", 0.9891, 0.4952, 0.9638], ["Sc", 0.285, 0.8992, 0.8769], ["O", 0.0736, 0.4088, 0.835], ["O", 0.0214, 0.5013, 0.6318], ["O", 0.6563, 0.8307, 0.9665], ["O", 0.1443, 0.2119, 0.8527], ["Sc", 0.9702, 0.0674, 0.7736], ["O", 0.3309, 0.1729, 0.6303], ["Sc", 0.6951, 0.2021, 0.6612], ["O", 0.6731, 0.8324, 0.6301], ["Sc", 0.8288, 0.8308, 0.6564], ["O", 0.1894, 0.4379, 0.6834], ["O", 0.8149, 0.6685, 0.964], ["O", 0.7323, 0.6102, 0.8063], ["Sc", 0.1797, 0.6687, 0.6552], ["O", 0.3557, 0.2849, 0.7366], ["Mg", 0.4382, 0.9318, 0.7162], ["O", 0.3491, 0.6855, 0.6309], ["Mg", 0.7503, 0.0337, 0.7082], ["O", 0.9417, 0.0024, 0.8175], ["Mg", 0.0472, 0.2909, 0.7125], ["O", 0.152, 0.2698, 0.7904], ["O", 0.6169, 0.9722, 0.745], ["Sc", 0.1572, 0.6334, 0.9373], ["O", 0.318, 0.5781, 0.7926], ["Sc", 0.3213, 0.9983, 0.9431], ["O", 0.6708, 0.3343, 0.6292], ["O", 0.6906, 0.8474, 0.6871], ["Mg", 0.5793, 0.3672, 0.718], ["Sc", 0.3206, 0.3747, 0.6608], ["O", 0.3582, 0.7606, 0.6859], ["O", 0.3217, 0.8127, 0.8422], ["Sc", 0.5401, 0.2498, 0.8865], ["Sc", 0.1781, 0.4123, 0.8755], ["O", 0.5298, 0.0451, 0.8718], ["Sc", 0.1503, 0.0892, 0.8858], ["O", 0.8367, 0.1836, 0.6304], ["O", 0.4192, 0.3177, 0.7958], ["O", 0.6125, 0.2615, 0.7516], ["Sc", 0.3344, 0.4262, 0.7632], ["O", 0.7087, 0.3458, 0.9115], ["O", 0.3315, 0.0907, 0.9042], ["O", 0.0865, 0.876, 0.876], ["O", 0.1722, 0.8339, 0.6322], ["O", 0.9804, 0.9945, 0.9649], ["Sc", 0.4973, 0.8342, 0.9413], ["Sc", 0.0956, 0.4185, 0.7912], ["Sc", 0.9515, 0.6923, 0.707], ["O", 0.8832, 0.204, 0.7871], ["O", 0.6718, 0.3422, 0.9661], ["O", 0.1742, 0.2634, 0.9098], ["Sc", 0.223, 0.1569, 0.8169], ["Mg", 0.0101, 0.3241, 0.6531], ["O", 0.3826, 0.5595, 0.8649], ["Sc", 0.6545, 0.9442, 0.8735], ["O", 0.9978, 0.1028, 0.7305]]}, "definitions": "The barrier for holes is the channel's valence edge less the insulator's, and that for electrons is the insulator's conduction edge less the channel's. By our own rule, the glass's valence edge passes over one filled level for every 20 anions, which in oxides usually puts it 0.2 to 0.7 eV under the highest, and with nitrogen can put it further. Its conduction edge passes over up to as many empty levels that are spread over fewer than ten atoms.", "run_times": ["r²SCAN and HSE06 on the channel's crystal (8 atoms): 8 s on 16 vCPUs (Intel Xeon).", "melt, quench and vibrations of the glass with PET-MAD, 6 runs (108 atoms): 2,223 to 2,341 s each on 4 vCPUs (AMD EPYC).", "r²SCAN relaxation of the glass in the DFT code, 6 runs (108 atoms): 92 to 402 s each on 16 vCPUs (AMD EPYC, Intel Xeon).", "levels of the glass in the DFT code, once with HSE06 and twice with dielectric-dependent PBE0, 6 runs (108 atoms): 255 to 355 s each on 16 vCPUs (AMD EPYC).", "melt and quench of the insulator on the channel with PET-MAD, 10 runs (288 atoms): 743 to 9,118 s each on 16 vCPUs (AMD EPYC, Intel Xeon).", "r²SCAN relaxation of the stack in the DFT code, 10 runs (384 atoms): 229 to 581 s each on 16 vCPUs (AMD EPYC, Intel Xeon)."]}